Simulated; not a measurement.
{"formula": "Ba2Mg6Sn3", "space_group": "P-62m", "property": "electric field gradients and quadrupole couplings", "method": {"name": "r²SCAN", "program": "dft", "known_error": "In our tests on 74 crystals, 83 quadrupole couplings of various elements lay typically 10% from the measured ones, and within 25% four times in five, though small ones can be far off."}, "notes": ["The gradients are for atoms at rest. Vzz is the tensor's principal value of largest size. A coupling is the size of eQVzz/h, for the isotope's tabulated quadrupole moment Q (Stone, IAEA, INDC(NDS)-0833, 2021). A site's number counts its element's sites in the structure's order.", "Spin–orbit coupling is left out, which can move the gradients at and beside Sn. In our tests it moved some heavy elements' by next to nothing, and Bi's in Bi₂Se₃ by over half."], "caution": "Some of these results are doubtful; see the notes after them.", "structure": {"cell": {"a": 8.84, "c": 4.839}, "sites": [["Ba", "2c", "1/3", "2/3", 0], ["Mg", "3f", 0.1952, 0, 0], ["Mg", "3g", 0.7102, 0, 0.5], ["Sn", "3g", 0.3708, 0, 0.5]], "relaxed_in": "r²SCAN", "starting_structure": "a calculated one from the Alexandria database"}, "values": {"sites": {"Ba": {"Vzz_1e21_V_per_m2": -2.19, "asymmetry": 0.0, "isotope": "137Ba", "quadrupole_coupling_size_MHz": 12.5, "highest_NQR_line_MHz": 6.26}, "Mg1": {"Vzz_1e21_V_per_m2": 0.92, "asymmetry": 0.22, "Vzz_axis": "at right angles to c", "isotope": "25Mg", "quadrupole_coupling_size_MHz": 4.45, "highest_NQR_line_MHz": 1.32}, "Mg2": {"Vzz_1e21_V_per_m2": -1.24, "asymmetry": 0.24, "Vzz_axis": "at right angles to c", "isotope": "25Mg", "quadrupole_coupling_size_MHz": 5.95, "highest_NQR_line_MHz": 1.76}, "Sn": {"Vzz_1e21_V_per_m2": -6.95, "asymmetry": 0.23}}}, "ground_state": {"method": "r²SCAN", "program": "dft", "energy_above_hull_meV_per_atom": 28, "magnetic_order": "none"}, "notes_on_the_results": {"notes": ["At Ba and Sn, a coarser mesh of k-points may change the gradient by up to a quarter, or by 0.04 × 10²¹ V/m² where it is small."]}, "run_times": {"this_property": ["r²SCAN single point with electric field gradients (11 atoms, 832 k-points): 18 s on 16 vCPUs (AMD EPYC).", "r²SCAN single point with electric field gradients (11 atoms, 360 k-points): 30 s on 4 vCPUs (AMD EPYC).", "Together these used 6.8 vCPU-minutes."]}}